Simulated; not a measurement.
{"material": "amorphous SiO₂/largely crystalline HfO₂ with an oxide layer of 50% Rb and 50% Zr", "family": "dipole layers between amorphous silica and largely crystalline hafnia", "design": {"dopant": "Rb", "codopant": "Zr", "share": 50}, "added_cations_1e14_per_cm2": {"Rb": 3.63, "Zr": 3.63}, "method": "Learned potentials made this structure. NEP89 quenched the two films, and PET-MAD relaxed them, and then, with every mass set to 25 u, melted the middle of the stack at 5000 K, held it at 3200 K for 4.5 ps, cooled it to 1400 K in 9 ps and then to 100 K, and relaxed it. r²SCAN at 500 eV (PAW, Γ point, dipole correction) then relaxed it for up to 12 steps, towards 0.12 eV/Å. Atoms tagged 0 stayed where the potentials put them, and those tagged 2 moved as one body. The undoped stacks' and crystalline oxides' values were calculated beforehand in the DFT code, with the same PAW files. A threshold shift is the vacuum step of a blank, which is the same stack with a layer of HfO₂, less this stack's.", "check_against_measurements": "This method missed its check: for six elements, differences between mean shifts were 0.32 V off, where 0.25 was allowed and predicting no change gives 0.44. That supports a large change's direction, and not its size. The other quantities are unchecked. No measured shift was compared for Rb. No measured shift was compared for Zr.", "limits": "There is no silicon channel, gate metal or fixed charge, and the layer was put at the interface by hand. The potentials have no explicit long-range electrostatics. PET-MAD's energies favour large dipoles more than r²SCAN's do, so it probably exaggerates differences between layers. The slab's free faces can set its gap. The melt's height is fixed by an assumed volume for each oxide, which the added thickness mostly repeats.", "note": "This is one small glass. Its step scatters from glass to glass by 0.6 to 1.2 V, depending on the layer, so only the mean of many is a prediction. A state's shares are as the DFT code divides it among the atoms, and another division would give other shares.", "zero_of_the_shifts": "The blank only adds HfO₂ to HfO₂, which should shift nothing, yet its vacuum step lies 0.26 ± 0.05 V from that of the stack with no layer, for an unknown cause. So the zero of these shifts is unsure by about that much, and those from the blank were mostly more negative than the measured ones.", "threshold_shift_of_all_cells_V": {"mean": -1.13, "standard_error": 0.084, "cells": 127, "mean_from_the_stack_with_no_layer": -0.869}, "r2SCAN": {"vacuum_step_hafnia_less_silica_eV": -0.398, "slab_gap_eV": 4.353, "highest_filled_state_shares": {"Si": 0.0, "O": 0.95, "Hf": 0.05, "Zr": 0.0, "Rb": 0.0}, "lowest_empty_state_shares": {"Si": 0.09, "O": 0.51, "Hf": 0.31, "Zr": 0.07, "Rb": 0.02}, "threshold_shift_V": -1.434, "largest_force_left_eV_per_angstrom": 0.093, "dopants": {"Rb": {"effective_coordination_number": 7.06, "oxygen_bond_angstrom": 2.985, "share_of_its_oxygens_on_Si": 0.61, "share_of_its_oxygens_on_Hf": 0.36}, "Zr": {"effective_coordination_number": 4.95, "oxygen_bond_angstrom": 2.064, "share_of_its_oxygens_on_Si": 0.29, "share_of_its_oxygens_on_Hf": 0.53}}, "Si_O_Si_bridges": 44, "oxygens_on_one_Si": 8, "O_O_bonds": 0}, "structure_from_the_learned_potentials": {"cell_angstrom": [10.5, 10.5, 30.0], "elements": "Si O O O O Si O Si O O O O O O O O Si O O O O Si Si O Si Si Si Si O O O O O O O O O Si O O O Si Si O O O Si O Si Si Si Si O O Si O O O O O O O Si Si O O Si Si O Si O O Hf O O O Hf O O Hf O Hf Hf Hf O O O Hf Hf Hf O O O O O O O O O O O Hf O Hf Hf O O O Hf Hf O Hf O Hf O O O O O Hf Hf O O O O O Hf O O O O Hf Hf O Hf O O O O O O O Hf Hf O O Zr O Zr O O O Rb O Zr Rb Rb Rb O O Zr O", "tags": "111110011001101000000000011101110111111111001001100110110110101100000001212111111121211212121212122122221121111111212222212221112212211122221222111111111111111111", "positions_angstrom": [[1.611, 9.805, 11.716], [6.222, 3.775, 11.683], [8.172, 9.763, 13.257], [1.843, 8.252, 11.335], [4.268, 0.07, 10.791], [8.188, 0.898, 7.14], [1.486, 5.811, 5.491], [4.391, 0.105, 12.442], [0.127, 6.523, 12.318], [5.612, 6.841, 7.487], [10.018, 4.666, 8.75], [8.339, 3.336, 10.271], [1.685, 4.303, 13.427], [2.063, 1.444, 8.111], [8.812, 9.133, 10.696], [3.98, 1.221, 6.162], [5.26, 0.381, 6.733], [0.76, 6.857, 7.806], [5.217, 0.581, 8.333], [10.128, 4.132, 6.244], [8.543, 2.496, 7.466], [6.962, 6.324, 8.286], [1.515, 7.2, 6.4], [6.756, 0.891, 6.328], [4.861, 9.972, 9.441], [1.493, 6.696, 11.484], [9.498, 2.313, 10.8], [9.604, 10.267, 17.041], [9.312, 0.175, 6.165], [3.528, 3.627, 11.48], [8.204, 5.538, 11.769], [2.866, 6.175, 12.253], [3.102, 7.544, 6.614], [0.164, 9.961, 12.415], [5.279, 9.571, 13.234], [2.754, 10.349, 12.734], [6.266, 9.334, 10.013], [0.268, 3.515, 13.411], [1.663, 0.066, 10.315], [10.338, 1.712, 9.542], [6.666, 5.45, 9.667], [4.875, 3.198, 12.347], [1.259, 4.335, 6.204], [4.125, 8.691, 8.748], [1.461, 5.847, 10.104], [7.865, 5.227, 7.42], [2.407, 1.551, 6.48], [8.591, 9.168, 16.392], [9.194, 6.013, 13.009], [0.943, 5.465, 8.627], [9.067, 4.085, 7.499], [7.766, 9.159, 9.455], [9.646, 1.075, 16.136], [0.387, 9.993, 8.03], [9.075, 10.086, 12.013], [8.922, 0.236, 18.51], [1.448, 0.438, 5.784], [8.745, 1.104, 11.539], [4.408, 4.274, 13.579], [7.754, 7.709, 8.718], [10.477, 3.03, 11.877], [8.077, 10.421, 8.485], [7.387, 4.523, 10.822], [3.04, 4.625, 12.696], [0.643, 8.482, 5.847], [5.111, 9.277, 6.408], [0.287, 9.986, 6.406], [4.492, 8.036, 7.292], [2.027, 2.975, 5.747], [0.948, 0.635, 9.031], [1.867, 4.512, 7.707], [0.492, 2.402, 14.504], [8.396, 9.703, 22.971], [8.648, 4.816, 18.691], [4.515, 9.696, 24.457], [5.913, 6.076, 20.498], [10.016, 1.091, 20.245], [5.952, 9.684, 20.732], [0.59, 6.269, 20.805], [2.028, 6.144, 19.454], [3.266, 1.007, 18.755], [4.78, 0.95, 20.249], [0.561, 0.942, 24.068], [2.237, 9.426, 18.715], [7.281, 0.954, 22.688], [8.569, 6.164, 20.864], [0.734, 9.88, 17.181], [5.812, 0.949, 24.081], [4.809, 7.441, 17.071], [3.153, 6.187, 22.977], [3.454, 6.187, 16.295], [1.706, 9.689, 24.495], [8.663, 9.744, 20.84], [4.515, 6.191, 24.459], [3.408, 6.186, 20.941], [1.708, 6.187, 24.496], [0.722, 2.705, 20.702], [6.96, 6.203, 24.509], [1.71, 2.688, 24.495], [6.16, 0.195, 15.737], [4.565, 4.447, 22.494], [0.563, 7.94, 24.072], [4.561, 0.944, 22.496], [0.562, 4.44, 24.071], [2.045, 2.814, 19.172], [3.506, 4.496, 18.93], [4.518, 2.699, 24.45], [8.599, 7.902, 18.948], [7.373, 6.243, 19.116], [10.073, 8.052, 20.362], [0.893, 4.564, 18.935], [7.319, 9.624, 19.227], [5.741, 5.589, 17.725], [9.84, 4.434, 20.346], [9.808, 0.954, 22.484], [3.405, 2.686, 20.836], [9.812, 7.948, 22.488], [4.565, 7.939, 22.499], [9.765, 9.703, 24.442], [5.812, 4.449, 24.083], [8.398, 6.203, 22.977], [0.571, 1.685, 18.428], [7.283, 7.951, 22.691], [6.961, 2.7, 24.503], [6.958, 9.7, 24.5], [0.696, 9.835, 20.163], [4.774, 7.942, 20.442], [3.403, 9.576, 20.605], [2.034, 0.939, 22.68], [9.767, 6.197, 24.45], [8.719, 2.672, 20.741], [8.396, 2.704, 22.972], [3.151, 9.69, 22.978], [2.831, 0.815, 15.731], [4.843, 4.315, 20.484], [2.27, 3.254, 17.018], [9.81, 4.451, 22.488], [2.039, 7.938, 22.687], [7.283, 4.456, 22.693], [2.035, 4.439, 22.682], [5.045, 2.729, 16.603], [9.769, 2.699, 24.444], [5.814, 7.947, 24.086], [3.151, 2.691, 22.973], [3.472, 7.592, 18.89], [5.906, 0.471, 18.544], [7.12, 9.24, 14.86], [3.758, 9.275, 17.174], [4.574, 0.74, 16.765], [0.978, 7.734, 18.763], [4.869, 1.659, 12.758], [6.082, 8.032, 18.716], [9.86, 6.391, 16.414], [5.844, 2.703, 20.123], [4.032, 4.35, 16.925], [2.184, 8.629, 14.846], [7.659, 2.635, 17.362], [5.749, 7.034, 12.456], [5.928, 7.781, 15.521], [8.492, 7.037, 13.969], [1.138, 1.658, 16.255], [9.638, 4.626, 13.812]]}, "structure_after_r2SCAN": {"cell_angstrom": [10.5, 10.5, 30.0], "elements": "Si O O O O Si O Si O O O O O O O O Si O O O O Si Si O Si Si Si Si O O O O O O O O O Si O O O Si Si O O O Si O Si Si Si Si O O Si O O O O O O O Si Si O O Si Si O Si O O Hf O O O Hf O O Hf O Hf Hf Hf O O O Hf Hf Hf O O O O O O O O O O O Hf O Hf Hf O O O Hf Hf O Hf O Hf O O O O O Hf Hf O O O O O Hf O O O O Hf Hf O Hf O O O O O O O Hf Hf O O Zr O Zr O O O Rb O Zr Rb Rb Rb O O Zr O", "tags": "111110011001101000000000011101110111111111001001100110110110101100000001212111111121211212121212122122221121111111212222212221112212211122221222111111111111111111", "positions_angstrom": [[1.499, 9.736, 11.727], [5.984, 3.681, 11.536], [8.016, 9.701, 13.252], [1.737, 8.164, 11.401], [4.174, 0.086, 10.723], [8.188, 0.898, 7.14], [1.486, 5.811, 5.491], [4.282, 0.019, 12.364], [-0.119, 6.501, 12.217], [5.612, 6.841, 7.487], [10.018, 4.666, 8.75], [8.183, 3.227, 10.166], [1.517, 3.976, 13.569], [2.063, 1.444, 8.111], [8.788, 9.108, 10.703], [3.98, 1.221, 6.162], [5.26, 0.381, 6.733], [0.76, 6.857, 7.806], [5.217, 0.581, 8.333], [10.128, 4.132, 6.244], [8.543, 2.496, 7.466], [6.962, 6.324, 8.286], [1.515, 7.2, 6.4], [6.756, 0.891, 6.328], [4.861, 9.972, 9.441], [1.319, 6.62, 11.507], [9.391, 2.273, 10.745], [9.065, 9.773, 16.819], [9.312, 0.175, 6.165], [3.28, 3.499, 11.498], [8.018, 5.384, 11.688], [2.558, 5.996, 12.398], [3.102, 7.544, 6.614], [0.067, 9.911, 12.453], [5.199, 9.394, 12.979], [2.678, 10.256, 12.703], [6.258, 9.347, 10.017], [-0.014, 3.432, 13.397], [1.577, -0.016, 10.32], [10.318, 1.704, 9.53], [6.559, 5.401, 9.595], [4.682, 3.092, 12.29], [1.259, 4.335, 6.204], [4.125, 8.691, 8.748], [1.438, 5.825, 10.108], [7.865, 5.227, 7.42], [2.407, 1.551, 6.48], [8.021, 8.679, 16.228], [8.952, 5.966, 12.898], [0.943, 5.465, 8.627], [9.067, 4.085, 7.499], [7.759, 9.161, 9.461], [9.132, 0.532, 15.841], [0.387, 9.993, 8.03], [8.967, 10.047, 12.056], [8.336, -0.25, 18.257], [1.448, 0.438, 5.784], [8.687, 1.062, 11.526], [4.239, 4.122, 13.56], [7.754, 7.709, 8.718], [10.292, 3.107, 11.804], [8.077, 10.421, 8.485], [7.21, 4.394, 10.724], [2.804, 4.437, 12.777], [0.643, 8.482, 5.847], [5.111, 9.277, 6.408], [0.287, 9.986, 6.406], [4.492, 8.036, 7.292], [2.027, 2.975, 5.747], [0.948, 0.635, 9.031], [1.867, 4.512, 7.707], [-0.134, 2.234, 14.401], [7.738, 9.137, 22.698], [8.034, 4.267, 18.397], [3.857, 9.13, 24.184], [5.271, 5.519, 20.187], [9.402, 0.556, 19.997], [5.334, 9.119, 20.45], [-0.049, 5.723, 20.533], [1.414, 5.602, 19.2], [2.683, 0.458, 18.491], [4.171, 0.404, 20.002], [-0.097, 0.376, 23.795], [1.657, 8.879, 18.462], [6.623, 0.388, 22.414], [7.912, 5.577, 20.59], [0.155, 9.312, 16.965], [5.155, 0.383, 23.808], [4.29, 6.969, 16.723], [2.495, 5.621, 22.704], [2.949, 5.715, 15.933], [1.048, 9.123, 24.222], [8.037, 9.192, 20.562], [3.857, 5.625, 24.185], [2.772, 5.639, 20.675], [1.05, 5.62, 24.222], [0.105, 2.157, 20.424], [6.303, 5.637, 24.236], [1.052, 2.122, 24.221], [5.644, -0.277, 15.57], [3.907, 3.881, 22.22], [-0.094, 7.374, 23.799], [3.904, 0.378, 22.223], [-0.096, 3.873, 23.798], [1.448, 2.29, 18.904], [2.928, 3.981, 18.662], [3.86, 2.133, 24.177], [8.005, 7.35, 18.691], [6.767, 5.695, 18.839], [9.466, 7.522, 20.102], [0.285, 4.023, 18.685], [6.717, 9.095, 18.941], [5.168, 5.086, 17.397], [9.206, 3.882, 20.068], [9.15, 0.388, 22.211], [2.779, 2.135, 20.563], [9.155, 7.382, 22.215], [3.908, 7.373, 22.226], [9.108, 9.137, 24.169], [5.154, 3.883, 23.81], [7.741, 5.637, 22.703], [0.007, 1.149, 18.133], [6.626, 7.385, 22.418], [6.303, 2.134, 24.23], [6.3, 9.134, 24.227], [0.08, 9.302, 19.902], [4.158, 7.384, 20.16], [2.775, 9.011, 20.332], [1.377, 0.373, 22.407], [9.109, 5.631, 24.176], [8.093, 2.119, 20.464], [7.739, 2.138, 22.699], [2.493, 9.124, 22.705], [2.242, 0.347, 15.498], [4.221, 3.756, 20.234], [1.702, 2.782, 16.784], [9.152, 3.885, 22.214], [1.381, 7.372, 22.414], [6.625, 3.89, 22.419], [1.377, 3.873, 22.408], [4.435, 2.226, 16.342], [9.111, 2.133, 24.171], [5.156, 7.38, 23.812], [2.493, 2.125, 22.7], [2.883, 7.039, 18.59], [5.307, -0.045, 18.301], [6.707, 8.878, 14.606], [3.188, 8.753, 16.882], [4.004, 0.236, 16.549], [0.379, 7.201, 18.527], [4.754, 1.56, 12.738], [5.493, 7.501, 18.426], [9.282, 6.05, 16.32], [5.226, 2.149, 19.896], [3.478, 3.887, 16.654], [1.519, 8.223, 14.671], [7.11, 2.138, 16.897], [5.379, 6.831, 12.153], [5.448, 7.384, 15.202], [8.135, 6.984, 13.769], [0.575, 1.222, 16.015], [9.468, 4.661, 13.773]]}, "run_times": ["melt and quench of 2 cells with the learned potential PET-MAD, 64 runs (162 atoms): 2,123 to 4,220 s each on 4 vCPUs (AMD EPYC, Intel Xeon).", "r²SCAN relaxation, 127 runs (162 atoms): 100 to 1,238 s each on 16 vCPUs (AMD EPYC, Intel Xeon).", "HSE06 single point, 4 runs (162 atoms): 411 to 592 s each on 16 vCPUs (AMD EPYC)."]}